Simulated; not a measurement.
{"formula": "MnPtGe", "space_group": "Pnma", "property": "orbital make-up of the electronic states", "method": {"name": "r²SCAN, with Löwdin's projections of the states", "program": "our DFT code", "known_error": "In our tests on 61 crystals, our DFT code and VASP agreed within 0.05 eV on a centre and 1 point on a share nine times in ten, but another choice of orbitals often changes a share by 10 to 60% of itself, and typically moves a centre by 0.1 eV, or by 0.3 for an early metal's d and 0.7 for a metal's p."}, "notes": ["Our DFT code projects the states on free atoms' orbitals, made orthogonal by Löwdin's method, and our own script averages over energy, so counts and shares are approximate.", "A shell's centre is the mean energy of the middle 80% of its filled states, over all its element's atoms, and its marks are the means around their 10% and 90% points. Its count includes its share of the bonds, so a formally empty shell has one too.", "Energies are from the Fermi level, and states are counted down to −12 eV, or −17 for Ge 4s and Ge 4p. A shell may have gaps between its marks, so its centre is a mean and needn't be a level. Weight in a distant band can pull a mark far out, and the centre too.", "Densities of states are of both spins, and are converged to about 5%, except beside narrow peaks and in dips. Those at the Fermi level are averaged over about 0.1 eV, so beside a steep edge they take in its tail.", "The rest of the states lies in shells that aren't named, such as most elements' outer s, or in no orbital, as between the atoms. Most metals' empty p shells aren't projected on, so their neighbours' counts and shares take in part of that weight.", "These states are calculated without spin–orbit coupling, which would split Pt 5d.", "The remaining notes are on the crystal's structure and ground state.", "r²SCAN can give a metal moments that are too large, or that the real one lacks, and can choose the wrong order.", "r²SCAN's large moments on Mn made several metals' volumes over 5% too large in our tests."], "caution": "The crystal's structure or ground state is in some doubt; see the notes after the results.", "structure": {"cell": {"a": 6.355, "b": 3.871, "c": 7.89}, "sites": [["Mn", "4c", -0.0314, 0.25, 0.1655], ["Pt", "4c", 0.224, 0.25, 0.637], ["Ge", "4c", 0.3307, 0.25, 0.9385]], "relaxed_in": "r²SCAN", "starting_structure": "a calculated one from the Alexandria database"}, "values": {"filled_shells": {"Mn 3d": {"electrons_per_atom": 5.5, "centre_eV": -3.45, "lower_mark_eV": -5.2, "upper_mark_eV": -1.8}, "Pt 5d": {"electrons_per_atom": 9.0, "centre_eV": -4.29, "lower_mark_eV": -6.1, "upper_mark_eV": -2.3}, "Ge 4s": {"electrons_per_atom": 1.5, "centre_eV": -9.4, "lower_mark_eV": -11.7, "upper_mark_eV": -2.7}, "Ge 4p": {"electrons_per_atom": 3.1, "centre_eV": -4.26, "lower_mark_eV": -7.4, "upper_mark_eV": -0.8}}, "states_at_the_fermi_level_per_eV_per_atom": 0.29, "mean_states_per_eV_per_atom_in_ranges_from_the_fermi_level": {"−1.5 to 0 eV": 0.39, "−0.3 to 0 eV": 0.29, "0 to 0.3 eV": 0.26, "0 to 1.5 eV": 0.47}, "shares_at_the_fermi_level_percent": {"Ge 4p": 35, "Mn 3d": 23, "Pt 5d": 19, "Ge 4s": 5, "the rest": 18}, "states_at_the_fermi_level_per_eV_per_atom_of_its_element": {"Mn 3d": 0.2, "Pt 5d": 0.17, "Ge 4s": 0.04, "Ge 4p": 0.3}}, "ground_state": {"method": "r²SCAN", "program": "our DFT code", "energy_above_hull_meV_per_atom": 21, "magnetic_order": "antiferromagnetic"}, "notes_on_the_results": {"notes": ["Within 1.5 eV of the Fermi level the density of states, per eV and atom and averaged over about 0.1 eV, is highest (0.78) at +1.25 eV. Within 1.5 eV of the Fermi level it is lowest (0.21) at +0.35 eV.", "The remaining notes are on the crystal's structure and ground state.", "The crystal's relaxation moved far from the starting structure.", "In its magnetic order, a distortion shifts atoms by up to 0.02 Å, which is averaged out in the structure that is given."]}, "run_times": {"this_property": ["Our DFT code, r²SCAN single point with density of states (24 atoms, 150 k-points, 891-point k-mesh for the density of states, spin-polarised): 4.7 min on 16 vCPUs (Intel Xeon)."]}}